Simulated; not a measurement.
{"material": "amorphous La₀.₉Si₀.₁O₁.₁₃N₀.₂₈ on GaN", "family": "amorphous insulators on GaN and silicon carbide", "design": {"channel": "GaN", "host": "La", "guest": "Si", "share": 0.1, "nitrogen": 0.2}, "what": "one periodic stack of amorphous La₀.₉Si₀.₁O₁.₁₃N₀.₂₈ and GaN(0001), with two interfaces", "formula": "Ga120La37H18N133O53Si4", "method": "Quenched from the melt with the learned potential PET-MAD, and partly relaxed in r²SCAN with the channel's inner planes held. The barriers use this stack's line-up, HSE06 edges for the channel, and dielectric-dependent PBE0 edges for the vibrating glass. The channel is two mirrored halves, whose backs are capped with hydrogen and face each other across a gap.", "check_against_measurements": {"summary": "Barriers for holes were compared with 18 photoemission values from three groups, mostly of simple oxides on GaN. A change of insulator within one group's values was 0.63 eV off, against 1.03 eV for predicting no change, but among the metal oxides alone it was hardly better than predicting no change. Barriers for electrons failed the same check (1.6 eV off, no better than no change), and oxynitrides, the interface's own dipole and the other properties are unchecked.", "properties": {"barrier for holes": {"bar": "missed, with an error in a change of 0.63 eV, where 0.5 was allowed and predicting no change gives 1.03", "least_change_taken_as_resolved": "0.65 eV"}}, "failed": {"barrier for electrons": "an error in a change of 1.63 eV, against a bar of 0.50 and 1.60 for predicting no change"}}, "known_limit": "Against 12 measured cases on GaN and SiC, ten of this method's conduction edges were within about 0.8 eV, as often high as low. MgO's was about 3 eV too low, and that of an oxide of Al and Ti 1.5 eV too high. So a change in the barrier for electrons between insulators was no better than predicting none.", "caveats": ["By our own rule, a cell is partly crystallised if its cations' strongest Bragg peak is over half a perfect crystal's. Glassy ones have 0.15 to 0.4 of it, and some lie between.", "The hybrid's gaps of these glasses can miss those of real films by about 2 eV either way. Silica's is 9.9 eV against a measured 8.9 (Afanas'ev and Stesmans, 2000), and MgO's barriers on GaN are 2.3 eV for holes and 0.1 for electrons, against a measured 1.2 and 2.8 (Supardan and colleagues, 2019)."], "against_photoemission": "This very pair wasn't compared. In the check's La₂O₃ on GaN, the barrier for holes is 0.97 eV below one group's measured value. Nitrogen moves the valence edge, and this design may miss by another amount.", "quench_ps": 13.8, "partly_crystallised": false, "strongest_bragg_peak_of_the_cations": 0.407, "barriers_ev": {"electrons": 0.525, "holes": 0.02}, "r2scan_gap_at_one_k_point_ev": 0.021, "largest_force_left_ev_angstrom": 0.4, "structure_from_learned_potential": {"lattice_angstrom": [[9.567, 5.524, 0.0], [-9.567, 5.524, 0.0], [0.0, 0.0, 49.278]], "sites_fractional": [["Ga", 0.0018, 0.49, 0.5705], ["Ga", 0.1919, 0.8292, 0.5671], ["Ga", 0.0093, 0.0012, 0.5602], ["Ga", 0.1755, 0.3368, 0.5704], ["Ga", 0.3371, 0.683, 0.5674], ["Ga", 0.3354, 0.1614, 0.5707], ["Ga", 0.5064, 0.5169, 0.5699], ["Ga", 0.6812, 0.8562, 0.5699], ["Ga", 0.4826, 0.9792, 0.5694], ["Ga", 0.6634, 0.3283, 0.5727], ["Ga", 0.8456, 0.6726, 0.5721], ["Ga", 0.822, 0.1428, 0.5713], ["N", 0.1596, 0.6536, 0.5539], ["N", 0.3375, 0.0053, 0.5537], ["N", 0.1756, 0.1707, 0.5562], ["N", 0.3357, 0.5094, 0.5571], ["N", 0.5111, 0.8344, 0.5543], ["N", 0.5008, 0.3392, 0.5594], ["N", 0.6812, 0.6811, 0.5587], ["N", 0.845, 0.0013, 0.5526], ["N", 0.6597, 0.1581, 0.5593], ["N", 0.8334, 0.4973, 0.5596], ["N", 0.0163, 0.8345, 0.558], ["N", 0.9949, 0.3183, 0.5588], ["Ga", 0.1653, 0.664, 0.5152], ["Ga", 0.3343, 0.0015, 0.5152], ["Ga", 0.1705, 0.1699, 0.5157], ["Ga", 0.3338, 0.5016, 0.5169], ["Ga", 0.5016, 0.8337, 0.5155], ["Ga", 0.5006, 0.3342, 0.5179], ["Ga", 0.669, 0.6695, 0.5176], ["Ga", 0.8323, 0.0003, 0.5142], ["Ga", 0.6654, 0.1656, 0.5178], ["Ga", 0.8333, 0.499, 0.518], ["Ga", 0.0015, 0.8306, 0.5159], ["Ga", 0.999, 0.3306, 0.5177], ["N", 0.0, 0.5, 0.5037], ["N", 0.1667, 0.8333, 0.5037], ["N", 0.0, 0.0, 0.5037], ["N", 0.1667, 0.3333, 0.5037], ["N", 0.3333, 0.6667, 0.5037], ["N", 0.3333, 0.1667, 0.5037], ["N", 0.5, 0.5, 0.5037], ["N", 0.6667, 0.8333, 0.5037], ["N", 0.5, 0.0, 0.5037], ["N", 0.6667, 0.3333, 0.5037], ["N", 0.8333, 0.6667, 0.5037], ["N", 0.8333, 0.1667, 0.5037], ["Ga", 0.0, 0.5, 0.464], ["Ga", 0.1667, 0.8333, 0.464], ["Ga", 0.0, 0.0, 0.464], ["Ga", 0.1667, 0.3333, 0.464], ["Ga", 0.3333, 0.6667, 0.464], ["Ga", 0.3333, 0.1667, 0.464], ["Ga", 0.5, 0.5, 0.464], ["Ga", 0.6667, 0.8333, 0.464], ["Ga", 0.5, 0.0, 0.464], ["Ga", 0.6667, 0.3333, 0.464], ["Ga", 0.8333, 0.6667, 0.464], ["Ga", 0.8333, 0.1667, 0.464], ["N", 0.1667, 0.6667, 0.451], ["N", 0.3333, 1.0, 0.451], ["N", 0.1667, 0.1667, 0.451], ["N", 0.3333, 0.5, 0.451], ["N", 0.5, 0.8333, 0.451], ["N", 0.5, 0.3333, 0.451], ["N", 0.6667, 0.6667, 0.451], ["N", 0.8333, 1.0, 0.451], ["N", 0.6667, 0.1667, 0.451], ["N", 0.8333, 0.5, 0.451], ["N", 0.0, 0.8333, 0.451], ["N", 1.0, 0.3333, 0.451], ["Ga", 0.1667, 0.6667, 0.4113], ["Ga", 0.3333, 1.0, 0.4113], ["Ga", 0.1667, 0.1667, 0.4113], ["Ga", 0.3333, 0.5, 0.4113], ["Ga", 0.5, 0.8333, 0.4113], ["Ga", 0.5, 0.3333, 0.4113], ["Ga", 0.6667, 0.6667, 0.4113], ["Ga", 0.8333, 1.0, 0.4113], ["Ga", 0.6667, 0.1667, 0.4113], ["Ga", 0.8333, 0.5, 0.4113], ["Ga", 0.0, 0.8333, 0.4113], ["Ga", 1.0, 0.3333, 0.4113], ["N", 0.0, 0.5, 0.3983], ["N", 0.1667, 0.8333, 0.3983], ["N", 0.0, 0.0, 0.3983], ["N", 0.1667, 0.3333, 0.3983], ["N", 0.3333, 0.6667, 0.3983], ["N", 0.3333, 0.1667, 0.3983], ["N", 0.5, 0.5, 0.3983], ["N", 0.6667, 0.8333, 0.3983], ["N", 0.5, 0.0, 0.3983], ["N", 0.6667, 0.3333, 0.3983], ["N", 0.8333, 0.6667, 0.3983], ["N", 0.8333, 0.1667, 0.3983], ["Ga", 0.0, 0.5, 0.3586], ["Ga", 0.1667, 0.8333, 0.3586], ["Ga", 0.0, 0.0, 0.3586], ["Ga", 0.1667, 0.3333, 0.3586], ["Ga", 0.3333, 0.6667, 0.3586], ["Ga", 0.3333, 0.1667, 0.3586], ["Ga", 0.5, 0.5, 0.3586], ["Ga", 0.6667, 0.8333, 0.3586], ["Ga", 0.5, 0.0, 0.3586], ["Ga", 0.6667, 0.3333, 0.3586], ["Ga", 0.8333, 0.6667, 0.3586], ["Ga", 0.8333, 0.1667, 0.3586], ["N", 0.1667, 0.6667, 0.3456], ["N", 0.3333, 1.0, 0.3456], ["N", 0.1667, 0.1667, 0.3456], ["N", 0.3333, 0.5, 0.3456], ["N", 0.5, 0.8333, 0.3456], ["N", 0.5, 0.3333, 0.3456], ["N", 0.6667, 0.6667, 0.3456], ["N", 0.8333, 1.0, 0.3456], ["N", 0.6667, 0.1667, 0.3456], ["N", 0.8333, 0.5, 0.3456], ["N", 0.0, 0.8333, 0.3456], ["N", 1.0, 0.3333, 0.3456], ["H", 0.3333, 1.0, 0.3249], ["H", 0.1667, 0.1667, 0.3249], ["H", 0.3333, 0.5, 0.3249], ["H", 0.5, 0.8333, 0.3249], ["H", 0.6667, 0.6667, 0.3249], ["H", 0.6667, 0.1667, 0.3249], ["H", 0.8333, 0.5, 0.3249], ["H", 0.0, 0.8333, 0.3249], ["H", 1.0, 0.3333, 0.3249], ["Ga", 0.999, 0.5032, 0.9981], ["Ga", 0.1742, 0.8335, 0.011], ["Ga", 0.0114, 0.9991, 0.9986], ["Ga", 0.1651, 0.3308, 0.9976], ["Ga", 0.3563, 0.6648, 0.9985], ["Ga", 0.3328, 0.1726, 0.0075], ["Ga", 0.5009, 0.5133, 0.0006], ["Ga", 0.6477, 0.8098, 0.9998], ["Ga", 0.4921, 0.9983, 0.9985], ["Ga", 0.6572, 0.334, 0.997], ["Ga", 0.8349, 0.67, 0.0004], ["Ga", 0.8246, 0.1526, 0.9975], ["N", 0.177, 0.665, 0.0106], ["N", 0.3352, 0.0068, 0.0156], ["N", 0.1632, 0.1677, 0.0141], ["N", 0.3242, 0.4915, 0.0142], ["N", 0.5004, 0.8397, 0.0137], ["N", 0.4977, 0.3412, 0.0138], ["N", 0.6722, 0.6641, 0.0153], ["N", 0.8304, 0.9857, 0.0098], ["N", 0.6629, 0.1659, 0.0105], ["N", 0.8318, 0.4994, 0.0117], ["N", 0.0045, 0.8322, 0.0141], ["N", 0.9941, 0.3294, 0.0098], ["Ga", 0.1678, 0.6618, 0.0532], ["Ga", 0.3368, 0.0026, 0.0554], ["Ga", 0.1646, 0.1674, 0.0537], ["Ga", 0.3318, 0.498, 0.0531], ["Ga", 0.5002, 0.8344, 0.053], ["Ga", 0.5025, 0.3369, 0.0536], ["Ga", 0.6673, 0.6665, 0.0539], ["Ga", 0.8322, 0.9977, 0.0515], ["Ga", 0.6668, 0.1671, 0.0513], ["Ga", 0.8326, 0.4995, 0.0519], ["Ga", 0.9971, 0.8333, 0.0541], ["Ga", 0.9991, 0.3321, 0.0512], ["N", 0.0, 0.5, 0.0657], ["N", 0.1667, 0.8333, 0.0657], ["N", 0.0, 0.0, 0.0657], ["N", 0.1667, 0.3333, 0.0657], ["N", 0.3333, 0.6667, 0.0657], ["N", 0.3333, 0.1667, 0.0657], ["N", 0.5, 0.5, 0.0657], ["N", 0.6667, 0.8333, 0.0657], ["N", 0.5, 0.0, 0.0657], ["N", 0.6667, 0.3333, 0.0657], ["N", 0.8333, 0.6667, 0.0657], ["N", 0.8333, 0.1667, 0.0657], ["Ga", 0.0, 0.5, 0.1054], ["Ga", 0.1667, 0.8333, 0.1054], ["Ga", 0.0, 0.0, 0.1054], ["Ga", 0.1667, 0.3333, 0.1054], ["Ga", 0.3333, 0.6667, 0.1054], ["Ga", 0.3333, 0.1667, 0.1054], ["Ga", 0.5, 0.5, 0.1054], ["Ga", 0.6667, 0.8333, 0.1054], ["Ga", 0.5, 0.0, 0.1054], ["Ga", 0.6667, 0.3333, 0.1054], ["Ga", 0.8333, 0.6667, 0.1054], ["Ga", 0.8333, 0.1667, 0.1054], ["N", 0.1667, 0.6667, 0.1184], ["N", 0.3333, 1.0, 0.1184], ["N", 0.1667, 0.1667, 0.1184], ["N", 0.3333, 0.5, 0.1184], ["N", 0.5, 0.8333, 0.1184], ["N", 0.5, 0.3333, 0.1184], ["N", 0.6667, 0.6667, 0.1184], ["N", 0.8333, 1.0, 0.1184], ["N", 0.6667, 0.1667, 0.1184], ["N", 0.8333, 0.5, 0.1184], ["N", 0.0, 0.8333, 0.1184], ["N", 1.0, 0.3333, 0.1184], ["Ga", 0.1667, 0.6667, 0.1581], ["Ga", 0.3333, 1.0, 0.1581], ["Ga", 0.1667, 0.1667, 0.1581], ["Ga", 0.3333, 0.5, 0.1581], ["Ga", 0.5, 0.8333, 0.1581], ["Ga", 0.5, 0.3333, 0.1581], ["Ga", 0.6667, 0.6667, 0.1581], ["Ga", 0.8333, 1.0, 0.1581], ["Ga", 0.6667, 0.1667, 0.1581], ["Ga", 0.8333, 0.5, 0.1581], ["Ga", 0.0, 0.8333, 0.1581], ["Ga", 1.0, 0.3333, 0.1581], ["N", 0.0, 0.5, 0.1711], ["N", 0.1667, 0.8333, 0.1711], ["N", 0.0, 0.0, 0.1711], ["N", 0.1667, 0.3333, 0.1711], ["N", 0.3333, 0.6667, 0.1711], ["N", 0.3333, 0.1667, 0.1711], ["N", 0.5, 0.5, 0.1711], ["N", 0.6667, 0.8333, 0.1711], ["N", 0.5, 0.0, 0.1711], ["N", 0.6667, 0.3333, 0.1711], ["N", 0.8333, 0.6667, 0.1711], ["N", 0.8333, 0.1667, 0.1711], ["Ga", 0.0, 0.5, 0.2108], ["Ga", 0.1667, 0.8333, 0.2108], ["Ga", 0.0, 0.0, 0.2108], ["Ga", 0.1667, 0.3333, 0.2108], ["Ga", 0.3333, 0.6667, 0.2108], ["Ga", 0.3333, 0.1667, 0.2108], ["Ga", 0.5, 0.5, 0.2108], ["Ga", 0.6667, 0.8333, 0.2108], ["Ga", 0.5, 0.0, 0.2108], ["Ga", 0.6667, 0.3333, 0.2108], ["Ga", 0.8333, 0.6667, 0.2108], ["Ga", 0.8333, 0.1667, 0.2108], ["N", 0.1667, 0.6667, 0.2238], ["N", 0.3333, 1.0, 0.2238], ["N", 0.1667, 0.1667, 0.2238], ["N", 0.3333, 0.5, 0.2238], ["N", 0.5, 0.8333, 0.2238], ["N", 0.5, 0.3333, 0.2238], ["N", 0.6667, 0.6667, 0.2238], ["N", 0.8333, 1.0, 0.2238], ["N", 0.6667, 0.1667, 0.2238], ["N", 0.8333, 0.5, 0.2238], ["N", 0.0, 0.8333, 0.2238], ["N", 1.0, 0.3333, 0.2238], ["H", 0.3333, 1.0, 0.2445], ["H", 0.1667, 0.1667, 0.2445], ["H", 0.3333, 0.5, 0.2445], ["H", 0.5, 0.8333, 0.2445], ["H", 0.6667, 0.6667, 0.2445], ["H", 0.6667, 0.1667, 0.2445], ["H", 0.8333, 0.5, 0.2445], ["H", 0.0, 0.8333, 0.2445], ["H", 1.0, 0.3333, 0.2445], ["Si", 0.9672, 0.7148, 0.8789], ["La", 0.4077, 0.4824, 0.9341], ["O", 0.3954, 0.0993, 0.7414], ["La", 0.9657, 0.3265, 0.9376], ["N", 0.9942, 0.2146, 0.7756], ["O", 0.999, 0.5339, 0.9602], ["O", 0.8218, 0.1186, 0.9599], ["La", 0.5235, 0.8074, 0.8114], ["O", 0.394, 0.8621, 0.8419], ["O", 0.9311, 0.7202, 0.7946], ["La", 0.021, 0.2225, 0.6338], ["O", 0.3119, 0.612, 0.8], ["O", 0.1954, 0.5571, 0.7173], ["N", 0.1752, 0.3188, 0.9587], ["N", 0.5025, 0.6548, 0.9725], ["O", 0.1673, 0.4122, 0.6594], ["O", 0.5615, 0.6453, 0.7174], ["La", 0.4977, 0.1432, 0.9327], ["N", 0.9756, 0.5707, 0.891], ["La", 0.092, 0.6819, 0.6976], ["La", 0.6953, 0.7459, 0.6316], ["La", 0.0209, 0.0396, 0.8113], ["O", 0.4134, 0.3242, 0.6778], ["N", 0.0694, 0.204, 0.7176], ["O", 0.6217, 0.3001, 0.7131], ["La", 0.127, 0.7194, 0.8162], ["N", 0.1257, 0.1677, 0.8517], ["La", 0.2488, 0.4171, 0.8326], ["La", 0.835, 0.2449, 0.8056], ["O", 0.0596, 0.0337, 0.6502], ["La", 0.5689, 0.8324, 0.6934], ["La", 0.2008, 0.0562, 0.8843], ["O", 0.3228, 0.1213, 0.6081], ["O", 0.8064, 0.0175, 0.7346], ["O", 0.7325, 0.2899, 0.9128], ["La", 0.1131, 0.8156, 0.9466], ["La", 0.2614, 0.4066, 0.6987], ["O", 0.155, 0.7164, 0.7619], ["O", 0.4511, 0.1638, 0.8753], ["O", 0.8109, 0.3209, 0.7517], ["O", 0.8912, 0.7133, 0.7211], ["N", 0.6054, 0.3409, 0.961], ["La", 0.907, 0.5657, 0.7584], ["Si", 0.9728, 0.1183, 0.7456], ["O", 0.879, 0.3387, 0.8549], ["O", 0.4147, 0.9675, 0.9645], ["La", 0.8043, 0.2599, 0.702], ["O", 0.5138, 0.5549, 0.607], ["O", 0.7569, 0.9209, 0.8974], ["Si", 0.1507, 0.1665, 0.9439], ["La", 0.8367, 0.9206, 0.9399], ["O", 0.8141, 0.6465, 0.8614], ["La", 0.1839, 0.9328, 0.7562], ["O", 0.6247, 0.3382, 0.8237], ["O", 0.5862, 0.0823, 0.7968], ["N", 0.1195, 0.7146, 0.651], ["La", 0.6279, 0.6956, 0.8804], ["La", 0.6792, 0.3676, 0.8727], ["La", 0.1274, 0.8949, 0.6257], ["O", 0.5176, 0.6137, 0.838], ["La", 0.1598, 0.4867, 0.7659], ["O", 0.8741, 0.4837, 0.6862], ["La", 0.2907, 0.7592, 0.8827], ["O", 0.7633, 0.8473, 0.6754], ["O", 0.1798, 0.9299, 0.7036], ["O", 0.8532, 0.7184, 0.9634], ["O", 0.83, 0.0524, 0.8301], ["La", 0.9901, 0.9674, 0.6946], ["La", 0.5867, 0.2584, 0.7634], ["O", 0.6889, 0.7729, 0.7921], ["O", 0.0313, 0.4857, 0.6076], ["O", 0.2975, 0.2027, 0.9281], ["O", 0.5773, 0.0545, 0.6799], ["La", 0.4108, 0.122, 0.6957], ["O", 0.4126, 0.6334, 0.9009], ["N", 0.1129, 0.2781, 0.7951], ["O", 0.0529, 0.3702, 0.893], ["O", 0.9924, 0.4862, 0.7957], ["O", 0.8274, 0.2463, 0.6505], ["O", 0.4862, 0.741, 0.6531], ["O", 0.2299, 0.9853, 0.8023], ["La", 0.2565, 0.6259, 0.6316], ["O", 0.8863, 0.7127, 0.6097], ["N", 0.0768, 0.0112, 0.9618], ["O", 0.0014, 0.989, 0.7556], ["La", 0.9144, 0.1316, 0.8736], ["O", 0.268, 0.9067, 0.9137], ["La", 0.4323, 0.0891, 0.8284], ["La", 0.6678, 0.5203, 0.6968], ["La", 0.7792, 0.5138, 0.9364], ["O", 0.1473, 0.5494, 0.8527], ["O", 0.0333, 0.125, 0.9185], ["La", 0.7527, 0.7746, 0.7499], ["Si", 0.0105, 0.4607, 0.8729], ["O", 0.6739, 0.5379, 0.6511], ["O", 0.6497, 0.3088, 0.6113], ["O", 0.2105, 0.3312, 0.6069], ["O", 0.6026, 0.5058, 0.9065], ["O", 0.676, 0.5094, 0.7669], ["N", 0.331, 0.8283, 0.5957], ["La", 0.441, 0.3486, 0.6294], ["La", 0.6227, 0.0902, 0.6311], ["N", 0.1107, 0.8235, 0.8602], ["La", 0.7042, 0.587, 0.8135], ["La", 0.8666, 0.4963, 0.6367], ["N", 0.7379, 0.9958, 0.6029], ["O", 0.9555, 0.7943, 0.9075]]}, "structure_after_r2scan": {"lattice_angstrom": [[9.567, 5.524, 0.0], [-9.567, 5.524, 0.0], [0.0, 0.0, 49.278]], "sites_fractional": [["Ga", 0.9979, 0.4887, 0.5706], ["Ga", 0.1875, 0.8283, 0.5671], ["Ga", 0.0063, 0.0049, 0.5706], ["Ga", 0.1746, 0.3353, 0.57], ["Ga", 0.3361, 0.6829, 0.5672], ["Ga", 0.3312, 0.161, 0.5706], ["Ga", 0.5059, 0.5183, 0.5697], ["Ga", 0.6795, 0.8573, 0.5694], ["Ga", 0.4803, 0.9791, 0.5695], ["Ga", 0.6611, 0.3285, 0.5729], ["Ga", 0.8444, 0.6739, 0.572], ["Ga", 0.818, 0.1414, 0.5708], ["N", 0.1574, 0.6519, 0.5541], ["N", 0.3351, 0.0053, 0.5538], ["N", 0.173, 0.17, 0.5561], ["N", 0.3352, 0.5098, 0.5569], ["N", 0.5087, 0.8347, 0.554], ["N", 0.4991, 0.3396, 0.5594], ["N", 0.6797, 0.6815, 0.5583], ["N", 0.846, 0.0018, 0.5532], ["N", 0.6572, 0.1592, 0.5589], ["N", 0.8309, 0.497, 0.5593], ["N", 0.0146, 0.8352, 0.5582], ["N", 0.9937, 0.3189, 0.5587], ["Ga", 0.1648, 0.6643, 0.5155], ["Ga", 0.334, 0.0017, 0.5155], ["Ga", 0.1671, 0.1665, 0.5169], ["Ga", 0.3333, 0.5012, 0.517], ["Ga", 0.5017, 0.8339, 0.5155], ["Ga", 0.4996, 0.3336, 0.5182], ["Ga", 0.6696, 0.6701, 0.5177], ["Ga", 0.8351, 0.0004, 0.5153], ["Ga", 0.6651, 0.1657, 0.518], ["Ga", 0.833, 0.4997, 0.5182], ["Ga", 0.0019, 0.8341, 0.5176], ["Ga", 0.9988, 0.3302, 0.5179], ["N", 0.0, 0.5, 0.5037], ["N", 0.1667, 0.8333, 0.5037], ["N", 0.0, 0.0, 0.5037], ["N", 0.1667, 0.3333, 0.5037], ["N", 0.3333, 0.6667, 0.5037], ["N", 0.3333, 0.1667, 0.5037], ["N", 0.5, 0.5, 0.5037], ["N", 0.6667, 0.8333, 0.5037], ["N", 0.5, 0.0, 0.5037], ["N", 0.6667, 0.3333, 0.5037], ["N", 0.8333, 0.6667, 0.5037], ["N", 0.8333, 0.1667, 0.5037], ["Ga", 0.0, 0.5, 0.464], ["Ga", 0.1667, 0.8333, 0.464], ["Ga", 0.0, 0.0, 0.464], ["Ga", 0.1667, 0.3333, 0.464], ["Ga", 0.3333, 0.6667, 0.464], ["Ga", 0.3333, 0.1667, 0.464], ["Ga", 0.5, 0.5, 0.464], ["Ga", 0.6667, 0.8333, 0.464], ["Ga", 0.5, 0.0, 0.464], ["Ga", 0.6667, 0.3333, 0.464], ["Ga", 0.8333, 0.6667, 0.464], ["Ga", 0.8333, 0.1667, 0.464], ["N", 0.1667, 0.6667, 0.451], ["N", 0.3333, 1.0, 0.451], ["N", 0.1667, 0.1667, 0.451], ["N", 0.3333, 0.5, 0.451], ["N", 0.5, 0.8333, 0.451], ["N", 0.5, 0.3333, 0.451], ["N", 0.6667, 0.6667, 0.451], ["N", 0.8333, 1.0, 0.451], ["N", 0.6667, 0.1667, 0.451], ["N", 0.8333, 0.5, 0.451], ["N", 0.0, 0.8333, 0.451], ["N", 1.0, 0.3333, 0.451], ["Ga", 0.1667, 0.6667, 0.4113], ["Ga", 0.3333, 1.0, 0.4113], ["Ga", 0.1667, 0.1667, 0.4113], ["Ga", 0.3333, 0.5, 0.4113], ["Ga", 0.5, 0.8333, 0.4113], ["Ga", 0.5, 0.3333, 0.4113], ["Ga", 0.6667, 0.6667, 0.4113], ["Ga", 0.8333, 1.0, 0.4113], ["Ga", 0.6667, 0.1667, 0.4113], ["Ga", 0.8333, 0.5, 0.4113], ["Ga", 0.0, 0.8333, 0.4113], ["Ga", 1.0, 0.3333, 0.4113], ["N", 0.0, 0.5, 0.3983], ["N", 0.1667, 0.8333, 0.3983], ["N", 0.0, 0.0, 0.3983], ["N", 0.1667, 0.3333, 0.3983], ["N", 0.3333, 0.6667, 0.3983], ["N", 0.3333, 0.1667, 0.3983], ["N", 0.5, 0.5, 0.3983], ["N", 0.6667, 0.8333, 0.3983], ["N", 0.5, 0.0, 0.3983], ["N", 0.6667, 0.3333, 0.3983], ["N", 0.8333, 0.6667, 0.3983], ["N", 0.8333, 0.1667, 0.3983], ["Ga", 0.0, 0.5, 0.3586], ["Ga", 0.1667, 0.8333, 0.3586], ["Ga", 0.0, 0.0, 0.3586], ["Ga", 0.1667, 0.3333, 0.3586], ["Ga", 0.3333, 0.6667, 0.3586], ["Ga", 0.3333, 0.1667, 0.3586], ["Ga", 0.5, 0.5, 0.3586], ["Ga", 0.6667, 0.8333, 0.3586], ["Ga", 0.5, 0.0, 0.3586], ["Ga", 0.6667, 0.3333, 0.3586], ["Ga", 0.8333, 0.6667, 0.3586], ["Ga", 0.8333, 0.1667, 0.3586], ["N", 0.1667, 0.6667, 0.3456], ["N", 0.3333, 1.0, 0.3456], ["N", 0.1667, 0.1667, 0.3456], ["N", 0.3333, 0.5, 0.3456], ["N", 0.5, 0.8333, 0.3456], ["N", 0.5, 0.3333, 0.3456], ["N", 0.6667, 0.6667, 0.3456], ["N", 0.8333, 1.0, 0.3456], ["N", 0.6667, 0.1667, 0.3456], ["N", 0.8333, 0.5, 0.3456], ["N", 0.0, 0.8333, 0.3456], ["N", 1.0, 0.3333, 0.3456], ["H", 0.3333, 1.0, 0.3249], ["H", 0.1667, 0.1667, 0.3249], ["H", 0.3333, 0.5, 0.3249], ["H", 0.5, 0.8333, 0.3249], ["H", 0.6667, 0.6667, 0.3249], ["H", 0.6667, 0.1667, 0.3249], ["H", 0.8333, 0.5, 0.3249], ["H", 0.0, 0.8333, 0.3249], ["H", 1.0, 0.3333, 0.3249], ["Ga", 0.9966, 0.5036, 0.998], ["Ga", 0.1745, 0.8356, 0.0032], ["Ga", 0.0077, 0.9989, 0.9982], ["Ga", 0.1621, 0.3315, 0.9976], ["Ga", 0.3527, 0.6647, 0.9987], ["Ga", 0.3328, 0.1723, 0.0063], ["Ga", 0.4995, 0.5126, 0.0], ["Ga", 0.6445, 0.8096, 0.9997], ["Ga", 0.494, 0.0009, 0.9983], ["Ga", 0.654, 0.3357, 0.9969], ["Ga", 0.8334, 0.6726, 0.0003], ["Ga", 0.8228, 0.1537, 0.9978], ["N", 0.1748, 0.6634, 0.011], ["N", 0.3344, 0.0063, 0.0148], ["N", 0.1626, 0.1679, 0.0136], ["N", 0.3236, 0.4912, 0.0141], ["N", 0.4983, 0.8397, 0.0138], ["N", 0.4955, 0.3415, 0.0142], ["N", 0.6692, 0.6641, 0.0153], ["N", 0.8278, 0.9865, 0.0101], ["N", 0.6629, 0.1687, 0.011], ["N", 0.8299, 0.5012, 0.0117], ["N", 0.0038, 0.8337, 0.0137], ["N", 0.9917, 0.3297, 0.0103], ["Ga", 0.1681, 0.6646, 0.0521], ["Ga", 0.3345, 0.0003, 0.0541], ["Ga", 0.1647, 0.1674, 0.0532], ["Ga", 0.3317, 0.4982, 0.0528], ["Ga", 0.4998, 0.8345, 0.0528], ["Ga", 0.5017, 0.3365, 0.0534], ["Ga", 0.6672, 0.6664, 0.0537], ["Ga", 0.832, 0.9973, 0.0512], ["Ga", 0.6664, 0.1673, 0.0512], ["Ga", 0.8324, 0.4999, 0.0516], ["Ga", 0.9995, 0.8334, 0.053], ["Ga", 0.9988, 0.3327, 0.0511], ["N", 0.0, 0.5, 0.0657], ["N", 0.1667, 0.8333, 0.0657], ["N", 0.0, 0.0, 0.0657], ["N", 0.1667, 0.3333, 0.0657], ["N", 0.3333, 0.6667, 0.0657], ["N", 0.3333, 0.1667, 0.0657], ["N", 0.5, 0.5, 0.0657], ["N", 0.6667, 0.8333, 0.0657], ["N", 0.5, 0.0, 0.0657], ["N", 0.6667, 0.3333, 0.0657], ["N", 0.8333, 0.6667, 0.0657], ["N", 0.8333, 0.1667, 0.0657], ["Ga", 0.0, 0.5, 0.1054], ["Ga", 0.1667, 0.8333, 0.1054], ["Ga", 0.0, 0.0, 0.1054], ["Ga", 0.1667, 0.3333, 0.1054], ["Ga", 0.3333, 0.6667, 0.1054], ["Ga", 0.3333, 0.1667, 0.1054], ["Ga", 0.5, 0.5, 0.1054], ["Ga", 0.6667, 0.8333, 0.1054], ["Ga", 0.5, 0.0, 0.1054], ["Ga", 0.6667, 0.3333, 0.1054], ["Ga", 0.8333, 0.6667, 0.1054], ["Ga", 0.8333, 0.1667, 0.1054], ["N", 0.1667, 0.6667, 0.1184], ["N", 0.3333, 1.0, 0.1184], ["N", 0.1667, 0.1667, 0.1184], ["N", 0.3333, 0.5, 0.1184], ["N", 0.5, 0.8333, 0.1184], ["N", 0.5, 0.3333, 0.1184], ["N", 0.6667, 0.6667, 0.1184], ["N", 0.8333, 1.0, 0.1184], ["N", 0.6667, 0.1667, 0.1184], ["N", 0.8333, 0.5, 0.1184], ["N", 0.0, 0.8333, 0.1184], ["N", 1.0, 0.3333, 0.1184], ["Ga", 0.1667, 0.6667, 0.1581], ["Ga", 0.3333, 1.0, 0.1581], ["Ga", 0.1667, 0.1667, 0.1581], ["Ga", 0.3333, 0.5, 0.1581], ["Ga", 0.5, 0.8333, 0.1581], ["Ga", 0.5, 0.3333, 0.1581], ["Ga", 0.6667, 0.6667, 0.1581], ["Ga", 0.8333, 1.0, 0.1581], ["Ga", 0.6667, 0.1667, 0.1581], ["Ga", 0.8333, 0.5, 0.1581], ["Ga", 0.0, 0.8333, 0.1581], ["Ga", 1.0, 0.3333, 0.1581], ["N", 0.0, 0.5, 0.1711], ["N", 0.1667, 0.8333, 0.1711], ["N", 0.0, 0.0, 0.1711], ["N", 0.1667, 0.3333, 0.1711], ["N", 0.3333, 0.6667, 0.1711], ["N", 0.3333, 0.1667, 0.1711], ["N", 0.5, 0.5, 0.1711], ["N", 0.6667, 0.8333, 0.1711], ["N", 0.5, 0.0, 0.1711], ["N", 0.6667, 0.3333, 0.1711], ["N", 0.8333, 0.6667, 0.1711], ["N", 0.8333, 0.1667, 0.1711], ["Ga", 0.0, 0.5, 0.2108], ["Ga", 0.1667, 0.8333, 0.2108], ["Ga", 0.0, 0.0, 0.2108], ["Ga", 0.1667, 0.3333, 0.2108], ["Ga", 0.3333, 0.6667, 0.2108], ["Ga", 0.3333, 0.1667, 0.2108], ["Ga", 0.5, 0.5, 0.2108], ["Ga", 0.6667, 0.8333, 0.2108], ["Ga", 0.5, 0.0, 0.2108], ["Ga", 0.6667, 0.3333, 0.2108], ["Ga", 0.8333, 0.6667, 0.2108], ["Ga", 0.8333, 0.1667, 0.2108], ["N", 0.1667, 0.6667, 0.2238], ["N", 0.3333, 1.0, 0.2238], ["N", 0.1667, 0.1667, 0.2238], ["N", 0.3333, 0.5, 0.2238], ["N", 0.5, 0.8333, 0.2238], ["N", 0.5, 0.3333, 0.2238], ["N", 0.6667, 0.6667, 0.2238], ["N", 0.8333, 1.0, 0.2238], ["N", 0.6667, 0.1667, 0.2238], ["N", 0.8333, 0.5, 0.2238], ["N", 0.0, 0.8333, 0.2238], ["N", 1.0, 0.3333, 0.2238], ["H", 0.3333, 1.0, 0.2445], ["H", 0.1667, 0.1667, 0.2445], ["H", 0.3333, 0.5, 0.2445], ["H", 0.5, 0.8333, 0.2445], ["H", 0.6667, 0.6667, 0.2445], ["H", 0.6667, 0.1667, 0.2445], ["H", 0.8333, 0.5, 0.2445], ["H", 0.0, 0.8333, 0.2445], ["H", 1.0, 0.3333, 0.2445], ["Si", 0.9436, 0.7183, 0.878], ["La", 0.3945, 0.4893, 0.9336], ["O", 0.3599, 0.1107, 0.7415], ["La", 0.9495, 0.3241, 0.9369], ["N", 0.9953, 0.244, 0.7735], ["O", 0.987, 0.5285, 0.9602], ["O", 0.8147, 0.1194, 0.9604], ["La", 0.5204, 0.8424, 0.8111], ["O", 0.3873, 0.88, 0.8442], ["O", 0.9126, 0.7291, 0.7926], ["La", 0.0138, 0.2292, 0.6328], ["O", 0.2967, 0.6463, 0.8], ["O", 0.2393, 0.6025, 0.7128], ["N", 0.1639, 0.3227, 0.9588], ["N", 0.4994, 0.6573, 0.9725], ["O", 0.1666, 0.4206, 0.6579], ["O", 0.5454, 0.6432, 0.7175], ["La", 0.4835, 0.1462, 0.9317], ["N", 0.9462, 0.572, 0.8905], ["La", 0.0865, 0.6857, 0.6981], ["La", 0.6879, 0.7497, 0.6326], ["La", 0.0152, 0.0593, 0.8097], ["O", 0.3985, 0.3243, 0.6772], ["N", 0.0429, 0.2163, 0.715], ["O", 0.5991, 0.2967, 0.7141], ["La", 0.1052, 0.7286, 0.8165], ["N", 0.1102, 0.1765, 0.8509], ["La", 0.2408, 0.441, 0.8309], ["La", 0.8264, 0.2583, 0.8026], ["O", 0.0403, 0.0357, 0.6506], ["La", 0.5238, 0.8117, 0.6927], ["La", 0.1828, 0.0646, 0.8838], ["O", 0.3212, 0.1247, 0.6084], ["O", 0.7876, 0.0453, 0.7361], ["O", 0.7119, 0.2909, 0.912], ["La", 0.0911, 0.8145, 0.945], ["La", 0.2511, 0.4102, 0.6979], ["O", 0.1257, 0.7108, 0.7529], ["O", 0.4324, 0.1733, 0.8748], ["O", 0.7768, 0.3166, 0.7552], ["O", 0.8704, 0.7236, 0.7222], ["N", 0.5937, 0.3449, 0.9616], ["La", 0.8785, 0.5654, 0.7576], ["Si", 0.9578, 0.1387, 0.7443], ["O", 0.858, 0.3462, 0.8534], ["O", 0.4331, 0.9803, 0.9635], ["La", 0.7772, 0.2451, 0.7036], ["O", 0.514, 0.5601, 0.6066], ["O", 0.7412, 0.9294, 0.8965], ["Si", 0.1379, 0.1714, 0.9434], ["La", 0.8243, 0.9227, 0.9384], ["O", 0.7929, 0.6515, 0.8596], ["La", 0.1515, 0.9302, 0.7547], ["O", 0.5911, 0.3462, 0.823], ["O", 0.5648, 0.0823, 0.798], ["N", 0.1039, 0.7161, 0.6507], ["La", 0.6099, 0.7017, 0.8795], ["La", 0.6591, 0.3746, 0.8712], ["La", 0.1121, 0.903, 0.6256], ["O", 0.4988, 0.621, 0.8377], ["La", 0.162, 0.5151, 0.7642], ["O", 0.8657, 0.4834, 0.6904], ["La", 0.2749, 0.7655, 0.8826], ["O", 0.7379, 0.8481, 0.6772], ["O", 0.1577, 0.9328, 0.703], ["O", 0.8423, 0.7188, 0.9633], ["O", 0.813, 0.0576, 0.8281], ["La", 0.9683, 0.9733, 0.6945], ["La", 0.5542, 0.2598, 0.7643], ["O", 0.6632, 0.7795, 0.7903], ["O", 0.0167, 0.4788, 0.6079], ["O", 0.2845, 0.2087, 0.9275], ["O", 0.5547, 0.0485, 0.6813], ["La", 0.3899, 0.1222, 0.6958], ["O", 0.3955, 0.6394, 0.9009], ["N", 0.1115, 0.3024, 0.7929], ["O", 0.028, 0.3736, 0.8922], ["O", 0.9844, 0.5033, 0.7939], ["O", 0.8156, 0.2429, 0.6524], ["O", 0.477, 0.7501, 0.65], ["O", 0.2081, 0.9847, 0.8014], ["La", 0.2433, 0.6311, 0.6307], ["O", 0.874, 0.7042, 0.6099], ["N", 0.0652, 0.0149, 0.9609], ["O", 0.9839, 0.0063, 0.7532], ["La", 0.8943, 0.1376, 0.8715], ["O", 0.2554, 0.9148, 0.9136], ["La", 0.4097, 0.097, 0.8285], ["La", 0.6556, 0.5211, 0.6981], ["La", 0.7642, 0.5144, 0.9354], ["O", 0.1253, 0.559, 0.8527], ["O", 0.02, 0.1315, 0.9181], ["La", 0.7323, 0.7904, 0.7482], ["Si", 0.9869, 0.4662, 0.8723], ["O", 0.6669, 0.5416, 0.6523], ["O", 0.6469, 0.309, 0.6114], ["O", 0.2103, 0.3366, 0.6066], ["O", 0.5871, 0.5131, 0.9065], ["O", 0.6484, 0.5103, 0.7661], ["N", 0.3279, 0.8277, 0.5954], ["La", 0.4312, 0.3527, 0.6292], ["La", 0.6149, 0.0871, 0.6319], ["N", 0.0899, 0.829, 0.8604], ["La", 0.6791, 0.5962, 0.8116], ["La", 0.8574, 0.4986, 0.6379], ["N", 0.7231, 0.9949, 0.6023], ["O", 0.9254, 0.7943, 0.9065]]}, "definitions": "The barrier for holes is the channel's valence edge less the insulator's, and that for electrons is the insulator's conduction edge less the channel's. By our own rule, the glass's valence edge passes over one filled level for every 20 anions, which in oxides usually puts it 0.2 to 0.7 eV under the highest, and with nitrogen can put it further. Its conduction edge passes over up to as many empty levels that are spread over fewer than ten atoms.", "run_times": ["r²SCAN and HSE06 on the channel's crystal (4 atoms): 11 s on 16 vCPUs (Intel Xeon).", "melt, quench and vibrations of the glass with PET-MAD, 6 runs (94 atoms): 1,555 to 1,747 s each on 4 vCPUs (AMD EPYC).", "r²SCAN relaxation of the glass in the DFT code, 6 runs (94 atoms): 402 to 794 s each on 16 vCPUs (Intel Xeon).", "levels of the glass in the DFT code, once with HSE06 and twice with dielectric-dependent PBE0, 6 runs (94 atoms): 447 to 612 s each on 16 vCPUs (Intel Xeon).", "melt and quench of the insulator on the channel with PET-MAD, 10 runs (275 atoms): 1,205 to 2,449 s each on 16 vCPUs (AMD EPYC).", "r²SCAN relaxation of the stack in the DFT code, 10 runs (365 atoms): 648 to 1,659 s each on 16 vCPUs (Intel Xeon)."]}